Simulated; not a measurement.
{"formula": "Li4FeRuO6", "space_group": "C2", "property": "Mössbauer parameters", "of": {"nucleus": "99Ru"}, "method": {"name": "r²SCAN", "program": "dft", "known_error": "In our tests its isomer shifts missed 11 measured ones by 0.06 mm/s on average, of a range of 1.9."}, "notes": ["The parameters are for atoms at rest. Velocities are for the γ ray of 89.4 keV. They are calculated without the U, on the structure and in the magnetic order that r²SCAN+U gave. The coupling is eQVzz, for the excited level's tabulated quadrupole moment Q of +231 mb (Stone, IAEA, INDC(NDS)-0833, 2021).", "The hyperfine field rests on the calculated magnetic order, leaves out its orbital and dipolar parts, which can be as large, and isn't given as a value. In our tests on two oxides, with parallel spins, it was 0.9 and 2.9 times the measured one.", "The isomer shift is against Ru metal, from the density at the nucleus by a straight line that is fitted to the measured shifts of 11 sites. Four of those are complex ions, which we calculated in salts of our own choice. We haven't compared this nucleus's calculated couplings with measured ones.", "The gradients are those of the magnetic state, whose order, uneven filling of the orbitals or slight distortion can give a site a gradient or an asymmetry that the structure's symmetry forbids.", "The gradient at Ru depends on how its open d shell is filled, which spin–orbit coupling, left out here, can change. In our tests on four salts of Fe with nearly degenerate d orbitals, the splittings were mostly 1.6 to 3 times too large.", "The remaining notes are on the crystal's structure and ground state.", "r²SCAN+U can choose the wrong magnetic order, or give one to a crystal that really has none."], "caution": "The crystal's structure or ground state is in some doubt; see the notes after the results.", "values": {"sites": {"Ru": {"isomer_shift_mm_per_s": 0.05, "quadrupole_coupling_mm_per_s": -0.07, "Vzz_1e21_V_per_m2": -0.94, "asymmetry": 0.01, "Vzz_axis": "towards a neighbouring O", "contact_hyperfine_field_T": null}}}, "structure": {"cell": {"a": 5.096, "b": 8.797, "c": 5.078, "beta": 109.84}, "sites": [["Li", "2a", 0, 0, 0], ["Li", "2a", 0, 0.3205, 0], ["Li", "2a", 0, 0.6563, 0], ["Li", "2b", 0, 0.1594, 0.5], ["Fe", "2b", 0, 0.8263, 0.5], ["Ru", "2b", 0, 0.4923, 0.5], ["O", "4c", 0.2267, 0.6558, 0.7347], ["O", "4c", 0.2406, 0.4863, 0.2707], ["O", "4c", 0.2468, 0.3377, 0.7319]], "relaxed_in": "r²SCAN+U (U = 2.5 eV on Fe)", "starting_structure": "a calculated one from the Open Quantum Materials Database"}, "ground_state": {"method": "r²SCAN+U", "program": "dft", "energy_above_hull_meV_per_atom": 1, "magnetic_order": "antiferromagnetic"}, "notes_on_the_results": {"notes": ["At Ru the calculation gives a contact hyperfine field of size 51.2 T.", "By Löwdin's projections, Ru's d orbitals hold 6.01 electrons, and dxy + dx²−y² − (dxz + dyz)/2 − dz² is 0.00, with z along the axis of Vzz. These counts move charge from anions to cations, so they compare only between sites with like neighbours, and to about 0.03 electron. A positive imbalance makes Vzz more positive, but uneven p orbitals, which aren't counted, often outweigh it.", "The remaining notes are on the crystal's structure and ground state.", "The crystal has moments on Ru, which has no U, and in our tests on such compounds the gap in r²SCAN+U was typically a third of HSE06's.", "The ground state leaves out spin–orbit coupling, which is strong on Ru, and can change or remove the moments, and with them the order and any gap."]}, "run_times": {"this_property": ["r²SCAN single point (24 atoms, 42 k-points, spin-polarised): 71 s on 4 vCPUs (Intel Xeon).", "r²SCAN single point (24 atoms, 192 k-points, spin-polarised): 32 s on 16 vCPUs (Intel Xeon).", "r²SCAN single point with electric field gradients (24 atoms, 192 k-points, spin-polarised): 44 s on 16 vCPUs (Intel Xeon).", "r²SCAN single point (24 atoms, 192 k-points, spin-polarised): 84 s on 16 vCPUs (Intel Xeon).", "Together these used 47 vCPU-minutes."]}}